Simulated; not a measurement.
{"formula": "Rb2Zn3O4", "space_group": "C2/c", "property": "infrared spectrum", "method": {"name": "r²SCAN, from the harmonic vibrations at Γ and the Born charges", "program": "dft", "known_error": "In our tests of r²SCAN on 200 measured infrared and Raman lines of 41 crystals, half of the frequencies were within 1.6% and nine in ten within 7%, soft ones worst, but no intensity was compared with a measurement."}, "notes": ["By symmetry, the optical modes are 13Ag + 14Bg, seen in Raman spectra alone; and 12Au + 12Bu, seen in infrared spectra alone.", "Only a few kinds of bond are examined in naming a mode's motion, so it may also stretch others.", "The lines are at their harmonic, transverse frequencies. Stability away from Γ wasn't calculated. Intensities are areas, averaged over directions and for a mole of the formula as it's written. A relative one has the largest as 100, and is null where symmetry forbids the line. Brackets give the direction of the field that is absorbed. Only the main shares of the kinetic energy are given.", "The remaining notes are on the crystal's structure and ground state.", "The gap of an oxide of Zn, Cd, In or tetravalent Sn in r²SCAN is often half the real one."], "structure": {"cell": {"a": 15.214, "b": 6.491, "c": 5.735, "beta": 101.25}, "sites": [["Rb", "8f", 0.1156, 0.1334, 0.5005], ["Zn", "4e", 0, 0.5162, 0.25], ["Zn", "8f", 0.1948, 0.3855, 0.0888], ["O", "8f", 0.0644, 0.3427, 0.0406], ["O", "8f", 0.2409, 0.3799, 0.7894]], "relaxed_in": "r²SCAN", "starting_structure": "a calculated one from the Materials Project"}, "values": {"infrared_active_lines": 24, "strongest_line_cm-1": 375, "its_intensity_km_per_mol": 1043, "total_intensity_km_per_mol": 3987, "highest_polar_longitudinal_frequency_cm-1": 575, "lines": [{"frequency_cm-1": 63, "symmetry": "Ag", "relative_intensity": null, "raman_active": true, "kinetic_energy": "Rb 94%"}, {"frequency_cm-1": 69, "symmetry": "Bg", "relative_intensity": null, "raman_active": true, "kinetic_energy": "Rb 81%, Zn 16%"}, {"frequency_cm-1": 71, "symmetry": "Au (∥ b)", "relative_intensity": 1, "raman_active": false, "kinetic_energy": "Rb 75%, Zn 18%"}, {"frequency_cm-1": 82, "symmetry": "Bu (⊥ b)", "relative_intensity": 3, "raman_active": false, "kinetic_energy": "Rb 66%, Zn 25%"}, {"frequency_cm-1": 88, "symmetry": "Bu (⊥ b)", "relative_intensity": 2, "raman_active": false, "kinetic_energy": "Rb 71%, Zn 23%"}, {"frequency_cm-1": 92, "symmetry": "Ag", "relative_intensity": null, "raman_active": true, "kinetic_energy": "Rb 89%"}, {"frequency_cm-1": 93, "symmetry": "Bg", "relative_intensity": null, "raman_active": true, "kinetic_energy": "Rb 97%"}, {"frequency_cm-1": 101, "symmetry": "Bu (⊥ b)", "relative_intensity": 0, "raman_active": false, "kinetic_energy": "Zn 72%, O 18%"}, {"frequency_cm-1": 103, "symmetry": "Bg", "relative_intensity": null, "raman_active": true, "kinetic_energy": "Rb 50%, Zn 42%"}, {"frequency_cm-1": 107, "symmetry": "Au (∥ b)", "relative_intensity": 3, "raman_active": false, "kinetic_energy": "Rb 69%, Zn 17%"}, {"frequency_cm-1": 112, "symmetry": "Ag", "relative_intensity": null, "raman_active": true, "kinetic_energy": "Rb 55%, Zn 37%"}, {"frequency_cm-1": 116, "symmetry": "Au (∥ b)", "relative_intensity": 0, "raman_active": false, "kinetic_energy": "Zn 65%, Rb 25%"}, {"frequency_cm-1": 118, "symmetry": "Ag", "relative_intensity": null, "raman_active": true, "kinetic_energy": "Zn 66%, Rb 27%"}, {"frequency_cm-1": 128, "symmetry": "Bu (⊥ b)", "relative_intensity": 0, "raman_active": false, "kinetic_energy": "Rb 64%, Zn 33%"}, {"frequency_cm-1": 129, "symmetry": "Bg", "relative_intensity": null, "raman_active": true, "kinetic_energy": "Zn 65%, Rb 31%"}, {"frequency_cm-1": 129, "symmetry": "Au (∥ b)", "relative_intensity": 2, "raman_active": false, "kinetic_energy": "Rb 76%, Zn 17%"}, {"frequency_cm-1": 136, "symmetry": "Bg", "relative_intensity": null, "raman_active": true, "kinetic_energy": "Zn 66%, Rb 20%"}, {"frequency_cm-1": 141, "symmetry": "Ag", "relative_intensity": null, "raman_active": true, "kinetic_energy": "Zn 84%"}, {"frequency_cm-1": 147, "symmetry": "Au (∥ b)", "relative_intensity": 4, "raman_active": false, "kinetic_energy": "Zn 78%, O 17%"}, {"frequency_cm-1": 156, "symmetry": "Ag", "relative_intensity": null, "raman_active": true, "kinetic_energy": "Zn 80%"}, {"frequency_cm-1": 163, "symmetry": "Bg", "relative_intensity": null, "raman_active": true, "kinetic_energy": "Zn 80%, Rb 16%"}, {"frequency_cm-1": 178, "symmetry": "Bu (⊥ b)", "relative_intensity": 6, "raman_active": false, "kinetic_energy": "Zn 73%, O 23%"}, {"frequency_cm-1": 194, "symmetry": "Ag", "relative_intensity": null, "raman_active": true, "kinetic_energy": "Zn 68%, O 21%"}, {"frequency_cm-1": 206, "symmetry": "Au (∥ b)", "relative_intensity": 3, "raman_active": false, "kinetic_energy": "Zn 86%"}, {"frequency_cm-1": 210, "symmetry": "Bu (⊥ b)", "relative_intensity": 1, "raman_active": false, "kinetic_energy": "Zn 93%"}, {"frequency_cm-1": 229, "symmetry": "Bg", "relative_intensity": null, "raman_active": true, "kinetic_energy": "Zn 61%, O 39%"}, {"frequency_cm-1": 237, "symmetry": "Au (∥ b)", "relative_intensity": 8, "raman_active": false, "kinetic_energy": "O 89%"}, {"frequency_cm-1": 238, "symmetry": "Ag", "relative_intensity": null, "raman_active": true, "kinetic_energy": "O 88%"}, {"frequency_cm-1": 248, "symmetry": "Bg", "relative_intensity": null, "raman_active": true, "kinetic_energy": "Zn 78%, O 21%"}, {"frequency_cm-1": 268, "symmetry": "Bg", "relative_intensity": null, "raman_active": true, "kinetic_energy": "O 84%"}, {"frequency_cm-1": 273, "symmetry": "Bu (⊥ b)", "relative_intensity": 35, "raman_active": false, "kinetic_energy": "O 93%"}, {"frequency_cm-1": 308, "symmetry": "Bu (⊥ b)", "relative_intensity": 37, "raman_active": false, "kinetic_energy": "O 74%, Zn 25%"}, {"frequency_cm-1": 318, "symmetry": "Bg", "relative_intensity": null, "raman_active": true, "kinetic_energy": "O 61%, Zn 39%", "motion": "stretches Zn–O"}, {"frequency_cm-1": 322, "symmetry": "Ag", "relative_intensity": null, "raman_active": true, "kinetic_energy": "O 83%, Zn 16%", "motion": "stretches Zn–O"}, {"frequency_cm-1": 326, "symmetry": "Au (∥ b)", "relative_intensity": 50, "raman_active": false, "kinetic_energy": "O 63%, Zn 37%", "motion": "stretches Zn–O"}, {"frequency_cm-1": 352, "symmetry": "Ag", "relative_intensity": null, "raman_active": true, "kinetic_energy": "O 87%", "motion": "stretches Zn–O"}, {"frequency_cm-1": 372, "symmetry": "Bg", "relative_intensity": null, "raman_active": true, "kinetic_energy": "O 79%, Zn 21%", "motion": "stretches Zn–O"}, {"frequency_cm-1": 375, "symmetry": "Bu (⊥ b)", "relative_intensity": 100, "raman_active": false, "kinetic_energy": "O 74%, Zn 26%", "motion": "stretches Zn–O"}, {"frequency_cm-1": 386, "symmetry": "Ag", "relative_intensity": null, "raman_active": true, "kinetic_energy": "O 97%", "motion": "stretches Zn–O"}, {"frequency_cm-1": 387, "symmetry": "Bu (⊥ b)", "relative_intensity": 16, "raman_active": false, "kinetic_energy": "O 78%, Zn 22%", "motion": "stretches Zn–O"}, {"frequency_cm-1": 406, "symmetry": "Au (∥ b)", "relative_intensity": 22, "raman_active": false, "kinetic_energy": "O 82%, Zn 18%", "motion": "stretches Zn–O"}, {"frequency_cm-1": 432, "symmetry": "Bg", "relative_intensity": null, "raman_active": true, "kinetic_energy": "O 93%", "motion": "stretches Zn–O"}, {"frequency_cm-1": 449, "symmetry": "Au (∥ b)", "relative_intensity": 3, "raman_active": false, "kinetic_energy": "O 99%", "motion": "stretches Zn–O"}, {"frequency_cm-1": 457, "symmetry": "Bu (⊥ b)", "relative_intensity": 57, "raman_active": false, "kinetic_energy": "O 92%", "motion": "stretches Zn–O"}, {"frequency_cm-1": 467, "symmetry": "Au (∥ b)", "relative_intensity": 5, "raman_active": false, "kinetic_energy": "O 92%", "motion": "stretches Zn–O"}, {"frequency_cm-1": 499, "symmetry": "Au (∥ b)", "relative_intensity": 17, "raman_active": false, "kinetic_energy": "O 96%", "motion": "stretches Zn–O"}, {"frequency_cm-1": 529, "symmetry": "Bg", "relative_intensity": null, "raman_active": true, "kinetic_energy": "O 92%", "motion": "stretches Zn–O"}, {"frequency_cm-1": 535, "symmetry": "Ag", "relative_intensity": null, "raman_active": true, "kinetic_energy": "O 92%", "motion": "stretches Zn–O"}, {"frequency_cm-1": 557, "symmetry": "Bu (⊥ b)", "relative_intensity": 6, "raman_active": false, "kinetic_energy": "O 97%", "motion": "stretches Zn–O"}, {"frequency_cm-1": 568, "symmetry": "Ag", "relative_intensity": null, "raman_active": true, "kinetic_energy": "O 95%", "motion": "stretches Zn–O"}, {"frequency_cm-1": 615, "symmetry": "Bg", "relative_intensity": null, "raman_active": true, "kinetic_energy": "O 98%", "motion": "stretches Zn–O"}]}, "ground_state": {"method": "r²SCAN", "program": "dft", "energy_above_hull_meV_per_atom": 0, "magnetic_order": "none"}, "notes_on_the_results": {"notes": ["The Born charges, as means over directions and each element's atoms, are 1.24 for Rb, 1.96 for Zn and −2.09 for O. A line's dipole needn't follow from the mean Born charges, since their principal values run from 1.36 to 2.43 for Zn and from −2.73 to −1.53 for O."]}, "run_times": {"this_property": ["r²SCAN DFPT Γ-point phonons, permittivity and Born charges with their ground state (18 atoms, 60 k-points, further k-points of its own for the field's response): 1.8 min on 16 vCPUs (AMD EPYC)."]}}